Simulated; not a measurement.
{"formula": "Ta4Mo3Cr", "space_group": "P4/mmm", "property": "orbital make-up of the electronic states", "method": {"name": "r²SCAN, with Löwdin's projections of the states", "program": "our DFT code", "known_error": "In our tests on 61 crystals, our DFT code and VASP agreed within 0.05 eV on a centre and 1 point on a share nine times in ten, but another choice of orbitals often changes a share by 10 to 60% of itself, and typically moves a centre by 0.1 eV, or by 0.3 for an early metal's d and 0.7 for a metal's p."}, "notes": ["Our DFT code projects the states on free atoms' orbitals, made orthogonal by Löwdin's method, and our own script averages over energy, so counts and shares are approximate.", "A shell's centre is the mean energy of the middle 80% of its filled states, over all its element's atoms, and its marks are the means around their 10% and 90% points. Its count includes its share of the bonds, so a formally empty shell has one too.", "Energies are from the Fermi level, and states are counted down to −17 eV. A shell may have gaps between its marks, so its centre is a mean and needn't be a level. Weight in a distant band can pull a mark far out, and the centre too.", "Densities of states are of both spins, and are converged to about 5%, except beside narrow peaks and in dips. Those at the Fermi level are averaged over about 0.1 eV, so beside a steep edge they take in its tail.", "The rest of the states lies in shells that aren't named, such as most elements' outer s, or in no orbital, as between the atoms. Most metals' empty p shells aren't projected on, so their neighbours' counts and shares take in part of that weight.", "These states are calculated without spin–orbit coupling, which would split Ta 5d.", "The remaining notes are on the crystal's structure and ground state.", "r²SCAN puts the magnetic metals Cr, Fe and Co too low in energy beside many of their compounds, so one that has been made can seem unstable, most of all where that element is among its competing phases.", "r²SCAN can give a metal moments that are too large, or that the real one lacks, and can choose the wrong order."], "caution": "The crystal's structure or ground state is in some doubt; see the notes after the results.", "values": {"filled_shells": {"Ta 5d": {"electrons_per_atom": 3.9, "centre_eV": -2.1, "lower_mark_eV": -4.0, "upper_mark_eV": -0.5}, "Mo 4d": {"electrons_per_atom": 5.3, "centre_eV": -2.03, "lower_mark_eV": -4.0, "upper_mark_eV": -0.5}, "Cr 3d": {"electrons_per_atom": 5.2, "centre_eV": -1.49, "lower_mark_eV": -3.3, "upper_mark_eV": -0.4}}, "states_at_the_fermi_level_per_eV_per_atom": 0.72, "mean_states_per_eV_per_atom_in_ranges_from_the_fermi_level": {"−1.5 to 0 eV": 1.33, "−0.3 to 0 eV": 0.89, "0 to 0.3 eV": 0.62, "0 to 1.5 eV": 0.44}, "shares_at_the_fermi_level_percent": {"Mo 4d": 34, "Ta 5d": 30, "Cr 3d": 20, "the rest": 16}, "states_at_the_fermi_level_per_eV_per_atom_of_its_element": {"Ta 5d": 0.42, "Mo 4d": 0.65, "Cr 3d": 1.16}}, "structure": {"cell": {"a": 3.191, "c": 12.742}, "sites": [["Ta", "2g", 0, 0, 0.127], ["Ta", "2g", 0, 0, 0.3799], ["Mo", "1c", 0.5, 0.5, 0], ["Mo", "2h", 0.5, 0.5, 0.2542], ["Cr", "1d", 0.5, 0.5, 0.5]], "relaxed_in": "r²SCAN", "starting_structure": "a calculated one from the Alexandria database"}, "ground_state": {"method": "r²SCAN", "program": "our DFT code", "energy_above_hull_meV_per_atom": 49, "magnetic_order": "ferromagnetic", "kind_of_order_is_decided_in_this_method": false}, "notes_on_the_results": {"notes": ["Within 1.5 eV of the Fermi level the density of states, per eV and atom and averaged over about 0.1 eV, is highest (1.73) at −0.75 eV. It stays above half of that from −2.33 to −0.12 eV, which reaches beyond those 1.5 eV. Within 1.5 eV of the Fermi level it is lowest (0.26) at +1.20 eV.", "The remaining notes are on the crystal's structure and ground state.", "The magnetic order is undecided, since the lowest states are too close to rank with confidence."]}, "run_times": {"this_property": ["Our DFT code, r²SCAN single point with density of states, 2 runs (8 atoms, 2,646-point k-mesh for the density of states, spin-polarised): 35 s (363 k-points) and 80 s (1,445 k-points) on 16 vCPUs (AMD EPYC)."]}}